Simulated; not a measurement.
{"formula": "CdCr2O4", "space_group": "Fd-3m", "property": "the optical frequencies, with the atoms that move in each", "method": {"name": "lattice dynamics at Γ, starting from the crystal as relaxed in optB86b-vdW", "program": "VASP 6.6.1", "run_in": "optB86b-vdW", "as_run": ["VASP calculated the vibrations at Γ from displacements in optB86b-vdW, for the relaxed crystal, in its magnetic order and averaged over that order's domains."], "in_general": "The harmonic frequencies at the zone centre of the primitive cell are calculated in the ground state's own method and magnetic order, for a metal or an insulator. They leave out the longitudinal shift, anharmonicity and the rest of the zone, so they can't show that a crystal is stable. Against 15 or more crystals' measurements, r²SCAN's and HSE06's highest frequency was typically 2 or 3% off, more if soft. Our DFT code gives the force constants, or VASP the forces on displaced atoms, from which our own scripts take them. The scripts impose the crystal's symmetry and the acoustic sum rule, and find the modes."}, "notes": ["VASP calculated the vibrations at Γ from displacements in optB86b-vdW, for the relaxed crystal, in its magnetic order and averaged over that order's domains."], "structure": {"origin_choice": 2, "cell": {"a": 8.612}, "sites": [["Cd", "8a", 0.125, 0.125, 0.125], ["Cr", "16d", 0.5, 0.5, 0.5], ["O", "32e", 0.2686, 0.2686, 0.2686]], "relaxed_in": "optB86b-vdW", "starting_structure": "a measured one from the Crystallography Open Database"}, "values": {"lowest_optical_vibration_at_Γ_in_cm⁻¹": 127, "highest_vibration_at_Γ_without_the_longitudinal_shift_in_cm⁻¹": 657}, "notes_on_the_results": {"notes": ["Optical vibrations at Γ in cm⁻¹, each with the element that has the largest share of its kinetic energy: 127 (×3, 96% Cd), 136 (×3, 49% Cd), 188 (×3, 74% Cr), 274 (×2, 97% Cr), 332 (×3, 81% Cr), 391 (×3, 100% O), 406 (×3, 74% O), 417 (96% Cr), 425 (×2, 100% O), 433 (×2, 97% O), 447 (×3, 65% O), 470 (×3, 98% O), 567 (×3, 98% O), 578 (×3, 84% O), 634 (96% O), 657 (100% O). In a polar crystal these are the transverse frequencies.", "Each element's frequency in cm⁻¹, if one of its atoms moved in every primitive cell, all in step, with the other atoms held, as a root mean square over sites and directions: Cd 157, Cr 315 and O 469. The root mean square of all the frequencies at Γ, with the three acoustic ones as zero, is 397 cm⁻¹."]}, "run_times": {"this_calculation": ["VASP, optB86b-vdW forces in one displaced cell for Γ phonons, 11 runs (28 atoms, 72 k-points, spin-polarised): 18 to 31 min each on 16 vCPUs, summing to 4.5 h."]}}